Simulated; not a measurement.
{"formula": "IrSbSe", "space_group": "P2_13", "property": "point defect", "of": {"defect": "P on Se's site"}, "method": {"name": "r²SCAN supercell at one k-point, searched from several starting structures in PBEsol, corrected for its size, and set against HSE06's band edges", "program": "VASP 6.6.1, with our DFT code for the band edges and the permittivity, and pydefect 0.10.1 for the correction", "known_error": "Twenty-four acceptors' levels were 0.26 eV from measured ones on average, and mostly too deep; formation energies were 0.5 eV off for Schottky and Frenkel pairs, nearly all in halides, and a like calculation of neutral oxygen vacancies was 0.8 eV off."}, "notes": ["Charges from +1 to −1 were calculated, in a supercell of 48 atoms whose images lie 10.8 Å apart. There, at one mean-value k-point, away from Γ, VASP relaxed six defect structures with PBEsol, and then, with r²SCAN, the best at each charge that the defect held. A relaxation stops, often at its first step in the second functional, once it is predicted to gain under 4 meV more in the first or 8 meV in the second, and that gain is counted. One that runs out of steps may have up to 50 meV left. The size correction (after Kumagai and Oba) uses a static permittivity of 20.", "This method can miss carriers that trap themselves on low-spin Co in its oxides, so it may miss one on Ir here, and a shallow level may in truth be deep.", "Only the nearest neighbours are listed, so longer bonds may be left out.", "The remaining notes are on the crystal's structure and ground state.", "The gap in r²SCAN is typically 20 to 30% too narrow, by our tests."], "caution": "Some of these results are doubtful; see the notes after them.", "values": {"host_band_gap_eV": 1.91, "stable_charges": [0, -1], "transition_levels": [{"charges": "0/-1", "above_valence_band_eV": 0.01, "below_conduction_band_eV": 1.89, "kind": "shallow acceptor"}], "formation_energy_with_fermi_level_at_valence_band_top_eV": {"0": 1.5, "-1": 1.51}, "formation_energy_with_fermi_level_in_mid_gap_eV": 0.56, "growth_for_these_energies": {"favours_the_defect": "most", "chemical_potentials_from_elements_at_0_K_eV": {"P": -0.95, "Se": -0.64}, "in_equilibrium_with": ["solid IrSb₂ from the Materials Project", "solid IrPSe from our own calculations"]}}, "structure": {"cell": {"a": 6.229}, "sites": [["Ir", "4a", 0.254, 0.254, 0.254], ["Sb", "4a", 0.626, 0.626, 0.626], ["Se", "4a", 0.8703, 0.8703, 0.8703]], "relaxed_in": "r²SCAN", "starting_structure": "a calculated one from the Materials Project"}, "ground_state": {"method": "r²SCAN", "program": "our DFT code", "energy_above_hull_meV_per_atom": 0, "magnetic_order": "none"}, "notes_on_the_results": {"notes": ["Aligned by the mean electrostatic potential, HSE06's valence-band top lies 0.27 eV below r²SCAN's, and its conduction-band bottom 0.17 eV above r²SCAN's, whose gap is 1.47 eV with the supercell's settings. These values leave out spin–orbit coupling, which narrows the ground state's gap by 0.07 eV. Unless it is said below, a deep level stays put while those edges move, so its depth changes by that edge's shift.", "The level (0/−1) is shallow: no deeper state of its hole was found by a search that began in PBEsol, and a hydrogen-like model with a calculated band mass of 0.42 free-electron masses binds it by roughly 0.014 eV.", "At a charge of −1, it has 3 Ir at 2.48 Å and 1 Sb at 2.54 Å, where Se had 3 Ir at 2.57 Å and 1 Sb at 2.64 Å.", "These further numbers aren't settled. A state at a charge of 0 isn't counted, since some of the charge is in a band. If it is counted, then by r²SCAN's own states, at +1, 0 and −1, (0/−1) lies 0.04 eV above the valence-band top. A carrier in a wide orbital is counted from its band edge there, and moves with it from r²SCAN to HSE06. The energy of so spread a hole depends on the cell. At its one k-point, the perfect crystal's highest filled level lies 0.24 eV below the valence-band top.", "With the Fermi level at the valence-band top, the formation energy is 1.59 eV at a charge of +1. By these runs that charge is never stable, and in a larger cell the defect may not keep it.", "With the Fermi level less than 0.39 eV below the conduction-band bottom its energy is below zero, so it would form until it had pushed the Fermi level back.", "Another form of this crystal is 2 meV per atom lower, so this one may be unstable to a distortion that this supercell can't hold."]}, "run_times": {"this_property": ["Our DFT code, r²SCAN single point (12 atoms, 54 k-points): 10 s on 4 vCPUs (AMD EPYC).", "Our DFT code, HSE06 single point with band energies (12 atoms, 54 k-points, bands at 4 k-points): 95 s on 16 vCPUs (AMD EPYC).", "Our DFT code, r²SCAN single point with band energies (12 atoms, 5×5×5 k-mesh, bands at 4 k-points): 13 s on 4 vCPUs (AMD EPYC).", "Our DFT code, r²SCAN DFPT Γ-point phonons, permittivity and Born charges with their ground state (12 atoms, 54 k-points, further k-points of its own for the field's response): 41 s on 16 vCPUs (AMD EPYC).", "pydefect, finite-size charge corrections, 6 runs: 2 to 3 s each on 4 vCPUs, summing to 14 s.", "Its runs, timed or not, include those on the perfect crystal, and any on an element, but not those behind its hull of competing phases."]}}